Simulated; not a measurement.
{"formula": "LaS2", "space_group": "Pnma", "property": "Pockels effect", "method": {"name": "the symmetry of the structure as r²SCAN relaxed it, within 0.03 Å", "program": "dft", "known_error": "It is exact for that structure, but the relaxation can lose a weak distortion, and can't find one that the starting structure's symmetry forbids."}, "values": {"largest_r_pm_per_V": 0.0, "largest_n3r_pm_per_V": 0.0, "largest_n3r_over_the_permittivity_along_the_field_pm_per_V": 0.0}, "structure": {"cell": {"a": 8.185, "b": 16.42, "c": 4.165}, "sites": [["La", "8d", 0.1301, 0.1116, 0.2161], ["S", "4c", 0.0995, 0.25, 0.6591], ["S", "4c", 0.3939, 0.25, 0.1432], ["S", "8d", 0.1255, 0.5672, 0.2378]], "relaxed_in": "r²SCAN", "starting_structure": "a calculated one from the Materials Project"}, "ground_state": {"method": "r²SCAN", "program": "dft", "energy_above_hull_meV_per_atom": 0, "magnetic_order": "none"}, "notes_on_the_results": {"notes": ["It is zero, since the crystal has an inversion centre.", "The remaining notes are on the crystal's structure and ground state.", "The crystal's relaxation began in space group Pna2_1 with 24 atoms in the primitive cell, and ended within 0.03 Å of the higher symmetry of space group Pnma.", "At its size, the gap in r²SCAN is typically 20 to 40% too narrow, by our tests, and can be under half the real one."]}}